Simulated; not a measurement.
{"formula": "Mg8Zr", "space_group": "I4/mmm", "property": "relaxed structure and formation energy", "method": {"name": "r²SCAN", "program": "dft", "known_error": "On alloys and other crystals with few anions or none in our tests, it missed measured formation enthalpies by 0.05 eV per atom and volumes by 1.5% on average. Its competing phases and elements may have used any of our builds. Put on one zero, their energies agreed within 0.13 meV per atom in nine of ten, but about one magnetic run in fifty ended in another state."}, "notes": ["A learned potential took the relaxation's first steps, and DFT finished it. No distortion of lower symmetry was looked for, except any that an order of spins or orbitals brings, so the crystal may be unstable against one.", "The hull is built from a list of measured and predicted phases of these elements, in the same method. Most of those were relaxed by a learned potential and then loosely by DFT, which in a few left the potential's cell as it was.", "In our tests the cohesive energies of 22 transition metals missed by 0.4 eV per atom on average, and a compound carries its elements' errors in proportion.", "The states at the Fermi level are averaged over about 0.1 eV.", "A label such as Mg1 counts that element's sites, in the structure's order.", "The formation energy is relative to hcp Mg and ω-Zr (lower in r²SCAN than its usual form).", "Our list of phases has no other structure of this formula, so none was compared."], "values": {"formation_energy_eV_per_atom": 0.043, "energy_above_hull_meV_per_atom": 48, "cohesive_energy_eV_per_atom": 2.11, "band_gap_eV": 0.0, "states_at_fermi_level_per_eV_per_atom": 0.55, "unenhanced_sommerfeld_coefficient_mJ_per_K2_per_mol_of_atoms": 1.29, "density_g_per_cm3": 2.37, "volume_Å3_per_atom": 22.27, "magnetic_order": "none", "dimensions_of_bonding": 3, "is_polar": false, "nearest_neighbours_Å": {"Mg–Mg": 3.04, "Mg–Zr": 3.07}, "neighbours": {"Mg1": "12 Mg (6 at 3.04 to 3.06 and 6 at 3.53 to 3.56 Å) and 2 Zr at 3.07 Å", "Mg2": "13 Mg (8 at 3.04 to 3.13 and 5 at 3.53 to 3.64 Å) and 1 Zr at 3.48 Å", "Zr": "12 Mg (8 at 3.07 and 4 at 3.48 Å) and 2 Zr at 3.56 Å"}, "lowest_mixture_of_other_formulas": [{"formula": "Mg", "share_of_atoms": 0.778}, {"formula": "MgZr", "space_group": "P4/nmm", "share_of_atoms": 0.222, "formation_energy_eV_per_atom": -0.023, "structure_is_from": "OQMD"}], "energy_above_that_mixture_meV_per_atom": 48}, "structure": {"cell": {"a": 10.61, "c": 3.56}, "sites": [["Mg", "8h", 0.3331, 0.3331, 0], ["Mg", "8i", 0.3282, 0, 0], ["Zr", "2a", 0, 0, 0]], "relaxed_in": "r²SCAN", "before_relaxation": {"source": "a calculated one from the Alexandria database", "space_group": "I4/mmm", "cell": {"a": 10.629, "c": 3.588}, "sites": [["Mg", "8h", 0.3339, 0.3339, 0], ["Mg", "8i", 0.3282, 0, 0], ["Zr", "2a", 0, 0, 0]]}}, "notes_on_the_results": {"notes": ["The relaxed crystal is itself among the listed phases, one from Alexandria.", "No lower state came from starting with parallel or opposed spins. The first, coarse run had moments, which died in the relaxation."]}, "run_times": {"relaxation_and_ground_state": ["The learned potential PET-MAD, first guess at the structure, which DFT may not use (9 atoms): 15 s on 4 vCPUs (AMD EPYC).", "r²SCAN single point, 7 runs: from 7 s (9 atoms, 160 k-points, light settings) to 21 s (18 atoms, 80 k-points, spin-polarised, light settings) on 4 vCPUs (AMD EPYC), summing to 87 s.", "r²SCAN single point, 2 runs (18 atoms, spin-polarised, light settings): 9 s (80 k-points) and 11 s (96 k-points) on 16 vCPUs (AMD EPYC).", "r²SCAN relaxation, 3 runs (9 atoms): from 13 s (648 k-points, 6 steps) to 16 s (192 k-points, spin-polarised, 7 steps) on 16 vCPUs (AMD EPYC), summing to 44 s.", "r²SCAN single point with band energies (9 atoms, 375 k-points, bands at 129 k-points): 8 s on 16 vCPUs (AMD EPYC).", "Together these used 26 vCPU-minutes."]}}